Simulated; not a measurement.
{"formula": "PbTe", "space_group": "Fm-3m", "property": "point defect", "of": {"defect": "Tl on Pb's site"}, "method": {"name": "r²SCAN+rVV10 supercell at one k-point, searched from several starting structures in PBEsol, corrected for its size, and set against HSE06's band edges", "program": "VASP 6.6.1, with our DFT code for the band edges and the permittivity, and pydefect 0.10.1 for the correction", "known_error": "Twenty-four acceptors' levels were 0.26 eV from measured ones on average, and mostly too deep, and localised holes were up to 0.8 eV too deep; formation energies were 0.5 eV off for Schottky and Frenkel pairs, nearly all in halides, and a like calculation of neutral oxygen vacancies was 0.8 eV off."}, "notes": ["Charges from +1 to −1 were calculated, in a supercell of 54 atoms whose images lie 13.8 Å apart. There, at one mean-value k-point, away from Γ, VASP relaxed eight defect structures with PBEsol, and then, with r²SCAN+rVV10, the best at each charge that the defect held. A relaxation stops, often at its first step in the second functional, once it is predicted to gain under 4 meV more in the first or 8 meV in the second, and that gain is counted. One that runs out of steps may have up to 50 meV left. The size correction (after Kumagai and Oba) uses a static permittivity of over 200.", "Spin–orbit coupling is left out, and could move a level in the 6p shell of Tl by half an eV or more, though hardly one in its 6s shell.", "The remaining notes are on the crystal's structure and ground state.", "The ground state's two gaps alone don't show whether spin–orbit coupling has inverted the bands.", "Without spin–orbit coupling, the gap in r²SCAN+rVV10 of a compound of Pb, Bi or Po can be far wider than the real one, as it is in PbTe and Bi₂Te₃.", "With spin–orbit coupling a gap in r²SCAN+rVV10 is usually too narrow, unless the bands are inverted, so it needn't be nearer the real one than the gap without."], "caution": "Some of these results are doubtful; see the notes after them.", "values": {"host_band_gap_eV": 1.15, "stable_charges": [0, -1], "further_charges_may_be_stable": true, "transition_levels": [{"charges": "0/-1", "above_valence_band_eV": 0.04, "below_conduction_band_eV": 1.11}], "formation_energy_with_fermi_level_at_valence_band_top_eV": {"+1": 0.55, "0": 0.36, "-1": 0.4}, "formation_energy_with_fermi_level_in_mid_gap_eV": -0.17, "growth_for_these_energies": {"favours_the_defect": "most", "chemical_potentials_from_elements_at_0_K_eV": {"Tl": -0.55, "Pb": -0.98}, "in_equilibrium_with": ["solid TlTe from the Materials Project"]}, "unpaired_electrons": {"0": 1, "-1": 0}}, "structure": {"cell": {"a": 6.491}, "sites": [["Pb", "4a", 0, 0, 0], ["Te", "4b", 0.5, 0.5, 0.5]], "relaxed_in": "r²SCAN+rVV10", "starting_structure": "a calculated one from the Materials Project"}, "ground_state": {"method": "r²SCAN+rVV10", "program": "our DFT code", "energy_above_hull_meV_per_atom": 0, "magnetic_order": "none"}, "notes_on_the_results": {"notes": ["Aligned by the mean electrostatic potential, HSE06's valence-band top lies 0.13 eV below r²SCAN+rVV10's, and its conduction-band bottom 0.01 eV above r²SCAN+rVV10's, whose gap is 1.02 eV with the supercell's settings. These values leave out spin–orbit coupling, which narrows the ground state's gap by 0.93 eV. Unless it is said below, a deep level stays put while those edges move, so its depth changes by that edge's shift.", "At the level (0/−1) the hole is localised on and around one Tl (one with 6 Te neighbours), though it is at the point of spreading. Its energy is taken from the orbital that it empties, in the distorted cell with that orbital filled, since r²SCAN would spread it out, and moves with the valence-band top from r²SCAN to HSE06. In our tests holes that spread this far over their neighbours came out 0.2 to 0.3 eV too deep in a cell of the usual size. So this acceptor may really be shallow. It isn't known whether the defect can turn positive, since no starting structure put a second hole into the first one's distortion.", "At a charge of −1, it has 6 Te at 3.34 Å, where Pb had 6 Te at 3.25 Å. At a charge of 0 the defect has the localised hole. 19% of its orbital is on one Tl, with 37% in all on five Te, up to 9.7 Å away. The Tl's 6 bonds to Te, of 3.34 Å, shorten by 0.06 Å.", "These further numbers aren't settled. The distortion that traps the hole costs 0.11 eV, so that its light would peak at 1.00 eV.", "With the Fermi level less than 0.75 eV below the conduction-band bottom its energy is below zero, so it would form until it had pushed the Fermi level back.", "At a charge of +1, where it isn't stable, the last carriers may be the band's own, which only so small a cell holds near the defect. Only the nearest neighbours are listed, so longer bonds may be left out.", "The remaining notes are on the crystal's structure and ground state.", "The crystal's relaxation moved far from the starting structure.", "The crystal's relaxation began in space group Pnma with 8 atoms in the primitive cell, and ended within 0.03 Å of the higher symmetry of space group Fm-3m."]}, "run_times": {"this_property": ["Our DFT code, r²SCAN single point, 2 runs (2 atoms): 3 s (8×8×8 k-mesh) and 6 s (5×5×5 k-mesh) on 4 vCPUs (Intel Xeon).", "Our DFT code, r²SCAN single point with band energies, 3 runs (2 atoms): from 3 s (5×5×5 k-mesh, bands at 47 k-points) to 6 s (5×5×5 k-mesh, bands at 13 k-points) on 4 vCPUs, summing to 13 s.", "Our DFT code, HSE06 single point with band energies (2 atoms, 6×6×6 k-mesh, bands at 1 k-point): 8 s on 16 vCPUs (AMD EPYC).", "Our DFT code, r²SCAN DFPT Γ-point phonons, permittivity and Born charges with their ground state (2 atoms, 7×7×7 k-mesh, 11×11×11 k-mesh for the density and further k-points of its own for the field's response): 46 s on 4 vCPUs (AMD EPYC).", "Our DFT code, r²SCAN DFPT Γ-point phonons with their ground state (2 atoms, 11×11×11 k-mesh): 12 s on 4 vCPUs (AMD EPYC).", "pydefect, finite-size charge corrections, 11 runs: 2 s each on 4 vCPUs (AMD EPYC), summing to 22 s.", "Its runs, timed or not, include those on the perfect crystal, and any on an element, but not those behind its hull of competing phases."]}}